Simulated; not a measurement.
{"material": "amorphous La₉₅Sc₅ oxynitride with 19% N", "nominal_atomic_percent": {"La": 40.09, "N": 10.98, "O": 46.82, "Sc": 2.11}, "how_its_cells_were_made": "The learned potential PET-MAD-S 1.6 cooled 6 melts of about 100 atoms (starting temperature 3800 to 3900 K) at 83 to 750 K/ps, with its pressure corrected to DFT's, to 45% of their starting temperature, and then to 300 K in a few ps. VASP, in r²SCAN+rVV10 without spin, then relaxed each glass's atoms and volume at 0 K. Springs kept the hot anions from pairing. So fast a quench leaves more disorder than a real glass has, and the composition may really crystallise or unmix.", "cell": "Number 4 of 6. One cell's values scatter about the glass's.", "atoms_in_the_cell": {"La": 41, "N": 11, "O": 48, "Sc": 2}, "structure": {"method": "A learned potential's quench, last relaxed in r²SCAN+rVV10 by our DFT code.", "cubic_cell_side_angstrom": 12.26, "positions_angstrom": {"La": [[6.26, 7.13, 10.85], [0.55, 2.78, 5.86], [8.78, 9.9, 10.65], [6.09, 9.44, 8.06], [6.78, 0.48, 10.28], [10.09, 3.08, 8.84], [7.05, 3.97, 0.6], [2.17, 6.17, 4.76], [5.96, 10.25, 0.72], [10.56, 8.72, 7.83], [2.71, 5.93, 10.89], [0.47, 5.8, 8.09], [9.91, 6.44, 10.83], [11.76, 0.5, 3.28], [2.31, 9.46, 1.7], [6.41, 3.62, 8.95], [12.03, 12.12, 8.35], [8.54, 9.77, 4.79], [3.47, 0.66, 3.1], [8.1, 7.25, 1.82], [6.22, 3.91, 4.27], [4.29, 2.32, 12.06], [0.45, 3.3, 11.78], [0.21, 9.29, 10.94], [1.19, 0.2, 0.2], [7.42, 0.74, 2.52], [10.36, 3.81, 2.46], [4.25, 5.94, 7.42], [4.5, 9.68, 4.73], [6.19, 0.31, 6.62], [0.26, 9.42, 4.76], [7.92, 6.29, 7.4], [9.93, 0.86, 0.06], [9.16, 2.47, 5.79], [10.54, 6.02, 4.98], [2.81, 2.66, 8.63], [0.12, 6.49, 1.52], [4.36, 6.22, 1.83], [10.35, 9.97, 1.71], [3.46, 11.54, 9.96], [2.13, 9.04, 7.62]], "N": [[1.62, 1.1, 7.29], [4.36, 0.26, 5.2], [6.54, 10.25, 5.78], [0.5, 4.99, 3.46], [9.72, 8.35, 12.25], [3.95, 10.63, 7.77], [9.25, 7.78, 5.88], [6.0, 6.98, 8.48], [11.41, 11.24, 0.07], [6.58, 2.67, 11.05], [11.69, 7.47, 9.44]], "O": [[4.15, 4.43, 9.31], [8.07, 2.2, 8.0], [10.95, 4.51, 6.94], [6.15, 9.52, 10.69], [10.09, 6.25, 2.66], [11.68, 1.99, 1.33], [0.08, 8.72, 2.44], [5.62, 2.24, 2.01], [8.62, 2.54, 1.54], [11.15, 4.87, 0.16], [7.88, 9.54, 2.53], [1.46, 11.62, 2.4], [12.2, 10.2, 6.97], [4.4, 10.69, 2.47], [9.6, 0.05, 2.31], [2.39, 10.6, 11.95], [2.07, 4.52, 6.72], [3.63, 7.79, 6.09], [10.61, 10.45, 9.41], [10.94, 1.64, 7.19], [4.96, 0.1, 11.74], [5.78, 7.96, 0.9], [8.62, 4.91, 9.18], [2.44, 1.45, 10.67], [7.91, 11.68, 12.2], [8.68, 4.37, 4.58], [10.92, 2.4, 4.28], [1.57, 2.0, 3.91], [0.3, 7.27, 6.03], [3.57, 4.58, 3.48], [1.92, 4.81, 0.77], [5.0, 1.44, 8.68], [10.77, 10.7, 4.22], [1.39, 10.57, 9.39], [4.82, 5.41, 11.96], [2.49, 2.08, 1.25], [2.53, 7.01, 8.81], [1.68, 7.69, 0.01], [1.2, 4.33, 9.84], [7.33, 11.31, 8.57], [8.62, 7.99, 9.26], [6.14, 4.66, 6.45], [2.28, 10.38, 5.28], [3.05, 7.71, 3.15], [11.19, 1.86, 10.5], [7.9, 5.98, 12.09], [7.3, 1.59, 4.68], [6.46, 5.47, 2.57]], "Sc": [[1.95, 3.65, 2.63], [2.89, 11.96, 6.43]]}}, "density": {"method": "The volume that VASP's r²SCAN+rVV10 gave after the learned potential's quench.", "known_error": "It was 4% from the measured density (root mean square) in 45 oxide glasses and dense films.", "g_per_cm3": 6.04}, "thermal_conductivity": {"method": "Calculated by the harmonic theory of Allen and Feldman, in r²SCAN+rVV10 without spin, by our plane-wave PAW DFT code. That relaxed the cell's atoms again at its volume, to 0.003 eV/Å, and found its force constants by perturbation theory, at 500 eV and Γ. They were interpolated to 4×4×4 wavevectors, with the long-ranged forces of the Born charges. A mode's diffusivity sums its couplings to the others by the heat flux, and we gave that sum's delta function a Gaussian's standard deviation of 0.74 meV, which is four spacings of the lower half of the modes. The modes have Bose–Einstein statistics, and the structure is frozen at every temperature. Anharmonicity, the long free paths of sound waves, any electrons' heat and a film's interfaces are left out.", "known_error": "It usually reads low, and it failed its check on films. For about 55 bulk oxide glasses at room temperature, it gave a median 0.8 of the measured value, and 0.65 to 1.1 for eight in ten. About a quarter of those were measured as diffusivities, which we multiplied by our own heat capacities. For 19 oxide and nitride films the median was 0.8 too, but that range was 0.5 to 1.6, and it predicted the changes between one laboratory's films no better than assuming none. In–Zn and In–Ga–Zn oxides read 0.45 to 0.75, and no oxide of Hf or Zr could be checked. Other temperatures are nearly unchecked, and the cold values can be much lower still, as Si₃N₄'s was at 100 K.", "cautions": ["Some of these results are doubtful; see the notes after them."], "at_300_k_w_per_m_k": 0.721, "along_x_y_and_z_at_300_k_w_per_m_k": [0.705, 0.722, 0.737], "by_temperature_w_per_m_k": {"100 K": 0.439, "150 K": 0.564, "200 K": 0.641, "250 K": 0.69, "300 K": 0.721, "400 K": 0.757, "500 K": 0.776, "600 K": 0.787}, "notes_on_the_results": {"cautions": ["In this cell, the Bragg reflections are near or over our limit for a glass, so there may be some crystalline order."]}}, "dielectric_response": {"method": "Perturbation theory in r²SCAN+rVV10 by our DFT code, on a shifted 2×2×2 mesh, with the ions' part from the harmonic modes at Γ. One soft mode can dominate that part in a cell.", "known_error": "These weren't themselves checked against measurements. In 356 oxide cells both constants were a median 2% above those of a method in VASP, whose static constant erred by about 25% against measured oxides. That one was 1.6 to 1.8 times too high for five of nine films with much La or Zr, and only 0.4 to 0.6 of the four highest measured constants, those of Nb₂O₅, SrTa₂O₆, LaLuO₃ and a bismuth borate.", "electronic_dielectric_constant": 4.89, "static_dielectric_constant": 28.7, "mean_born_charges_e": {"La": 3.99, "N": -3.43, "O": -2.75, "Sc": 3.13}}, "notes_on_the_results": {"remarks": ["2 of the 6 melts showed Bragg peaks at first, and ended amorphous only when cooled again, faster."]}, "run_times": ["r²SCAN+rVV10 relaxation, perturbation theory with a field and Allen–Feldman sums in our DFT code (102 atoms): 954 s on 16 vCPUs (AMD EPYC)."]}